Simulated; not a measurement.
{"formula": "Na2(H2SeO3)(SeO4)·H2O", "space_group": "Cmc2_1", "property": "second-order optical susceptibility", "method": {"name": "r²SCAN perturbation theory to third order, for the electrons at low frequency with the ions held", "program": "The DFT code, with our own scripts for the figures over directions", "known_error": "In our tests on 17 crystals with gaps over 1.5 eV in r²SCAN, a main entry was typically 15% from the one measured with infrared light and at worst 3 times it, in NaNO₂, and small entries were far rougher."}, "notes": ["The response has local fields but no excitons, and keeps r²SCAN's own gap, which is about 5.1 eV on its k-mesh, though a mesh can miss the band edges.", "d is half of χ⁽²⁾, in Voigt's notation with x, y and z along a, b and c. Symmetry, and Kleinman's at low frequency, gives the entries that aren't listed, and all change sign in the inverted crystal.", "A powder's d is Kurtz and Perry's root mean square over orientations, which ignores phase matching. The largest d is a size, without its sign.", "Miller's ratio is the powder's d over the cube of the mean linear susceptibility.", "The groups that contain hydrogen are held in one orientation here. In a real crystal such groups often turn or are disordered, which can average their share of the effect away.", "The remaining notes are on the crystal's structure and ground state.", "The gap in r²SCAN is typically 20 to 30% too narrow, by our tests."], "caution": "Some of these results are doubtful; see the notes after them.", "structure": {"cell": {"a": 6.867, "b": 11.119, "c": 9.559}, "sites": [["Na", "8b", 0.2377, 0.1709, 0], ["H", "4a", 0, 0.1733, 0.244], ["H", "4a", 0, 0.3087, 0.2227], ["H", "8b", 0.231, 0.4173, 0.9798], ["Se", "4a", 0, 0.093, 0.6762], ["Se", "4a", 0, 0.4401, 0.8051], ["O", "4a", 0, 0.0988, 0.8466], ["O", "4a", 0, 0.2282, 0.6067], ["O", "4a", 0, 0.2332, 0.1709], ["O", "4a", 0, 0.4243, 0.3763], ["O", "8b", 0.1966, 0.0198, 0.6215], ["O", "8b", 0.1943, 0.3692, 0.8941]], "relaxed_in": "r²SCAN", "starting_structure": "a calculated one from the Materials Project"}, "values": {"powder_d_pm_per_V": 0.86, "largest_d_with_pump_and_harmonic_polarised_alike_pm_per_V": 0.99, "light_polarised_for_that_d": "at θ = 59° from z and φ = 0° from x", "d_pm_per_V": {"d31": -0.95, "d32": -0.9, "d33": 0.64}, "refractive_indices_for_light_polarised": {"along a": 1.628, "along b": 1.595, "along c": 1.585}, "miller_ratio_pm_per_V": 0.223}, "ground_state": {"method": "r²SCAN", "program": "dft", "energy_above_hull_meV_per_atom": 0, "magnetic_order": "none"}, "notes_on_the_results": {"notes": ["A vibration at Γ is imaginary, at 81i cm⁻¹, so in r²SCAN the crystal would distort, unless zero-point motion or heat holds it. The values are for the structure as it stands."]}, "run_times": {"this_property": ["r²SCAN DFPT Raman tensors and χ⁽²⁾ with their ground state (32 atoms, 18 k-points, further k-points of its own for the field's response): 45 s on 16 vCPUs (AMD EPYC)."]}}